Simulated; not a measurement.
{"formula": "Ta2Mn3Co", "space_group": "R-3m", "property": "orbital make-up of the electronic states", "method": {"name": "r²SCAN, with Löwdin's projections of the states", "program": "our DFT code", "known_error": "In our tests on 61 crystals, our DFT code and VASP agreed within 0.05 eV on a centre and 1 point on a share nine times in ten, but another choice of orbitals often changes a share by 10 to 60% of itself, and typically moves a centre by 0.1 eV, or by 0.3 for an early metal's d and 0.7 for a metal's p."}, "notes": ["Our DFT code projects the states on free atoms' orbitals, made orthogonal by Löwdin's method, and our own script averages over energy, so counts and shares are approximate.", "A shell's centre is the mean energy of the middle 80% of its filled states, over all its element's atoms, and its marks are the means around their 10% and 90% points. Its count includes its share of the bonds, so a formally empty shell has one too.", "Energies are from the Fermi level, and states are counted down to −12 eV, or −17 for Ta 5d. A shell may have gaps between its marks, so its centre is a mean and needn't be a level. Weight in a distant band can pull a mark far out, and the centre too.", "Densities of states are of both spins, and are converged to about 5%, except beside narrow peaks and in dips. Those at the Fermi level are averaged over about 0.1 eV, so beside a steep edge they take in its tail.", "The rest of the states lies in shells that aren't named, such as most elements' outer s, or in no orbital, as between the atoms. Most metals' empty p shells aren't projected on, so their neighbours' counts and shares take in part of that weight.", "These states are calculated without spin–orbit coupling, which would split Ta 5d.", "The remaining notes are on the crystal's structure and ground state.", "r²SCAN puts the magnetic metals Cr, Fe and Co too low in energy beside many of their compounds, so one that has been made can seem unstable, most of all where that element is among its competing phases.", "r²SCAN can give a metal moments that are too large, or that the real one lacks, and can choose the wrong order."], "structure": {"cell": {"a": 4.947, "c": 11.661}, "sites": [["Ta", "6c", 0, 0, 0.374], ["Mn", "9d", 0.5, 0, 0.5], ["Co", "3a", 0, 0, 0]], "relaxed_in": "r²SCAN", "starting_structure": "a calculated one from the Alexandria database"}, "values": {"filled_shells": {"Ta 5d": {"electrons_per_atom": 4.1, "centre_eV": -2.55, "lower_mark_eV": -4.7, "upper_mark_eV": -0.8}, "Mn 3d": {"electrons_per_atom": 5.8, "centre_eV": -2.32, "lower_mark_eV": -4.3, "upper_mark_eV": -0.7}, "Co 3d": {"electrons_per_atom": 7.8, "centre_eV": -2.62, "lower_mark_eV": -4.3, "upper_mark_eV": -1.2}}, "states_at_the_fermi_level_per_eV_per_atom": 0.46, "mean_states_per_eV_per_atom_in_ranges_from_the_fermi_level": {"−1.5 to 0 eV": 1.01, "−0.3 to 0 eV": 0.57, "0 to 0.3 eV": 0.49, "0 to 1.5 eV": 1.05}, "shares_at_the_fermi_level_percent": {"Mn 3d": 40, "Ta 5d": 33, "Co 3d": 10, "the rest": 16}, "states_at_the_fermi_level_per_eV_per_atom_of_its_element": {"Ta 5d": 0.46, "Mn 3d": 0.37, "Co 3d": 0.29}}, "ground_state": {"method": "r²SCAN", "program": "our DFT code", "energy_above_hull_meV_per_atom": 64, "magnetic_order": "ferromagnetic"}, "notes_on_the_results": {"notes": ["Within 1.5 eV of the Fermi level the density of states, per eV and atom and averaged over about 0.1 eV, is highest (2.04) at the lower end of that range. Within 1.5 eV of the Fermi level it is lowest (0.44) at +0.10 eV."]}, "run_times": {"this_property": ["Our DFT code, r²SCAN single point with density of states (6 atoms, 9×9×9 k-mesh, 16×16×16 k-mesh for the density of states, spin-polarised): 31 s on 16 vCPUs (AMD EPYC)."]}}